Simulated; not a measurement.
{"formula": "La2GeI2", "space_group": "P-3m1", "property": "lattice thermal conductivity", "of": {"temperature_K": 300}, "method": {"name": "the phonons' Boltzmann equation with three-phonon, four-phonon and isotope scattering, and wave-like tunnelling between branches, on forces from r²SCAN+rVV10", "program": "The DFT code, phono3py 4.13 and FourPhonon 1.3, with our own scripts for the force constants", "known_error": "In our test of r²SCAN+rVV10 near 300 K on 14 crystals of layers or chains, and none of molecules, it was typically a factor of 1.4 from the measured value, and mostly too high."}, "notes": ["The conductivity is a mean over directions, for the perfect lattice as it is at 0 K, whether or not that survives to this temperature.", "The force constants were fitted to the forces in 114 randomly displaced supercells, with Born charges found by perturbation theory with r²SCAN.", "Across weak bonds the value is the least sure: in three layered crystals, other random supercells moved it by 11 to 24%, and the ratio of the best direction to the worst by up to 37%.", "The strongest bonds set the cubic forces' share, which says little of a loosely held atom.", "The carriers' medians are weighted by the heat that each mode carries, and that of the free path needn't be the product of the other two. These medians follow whichever modes still carry the heat, so more scattering can raise them.", "The carriers' speed along a direction is only its part that way, and the figures that name no direction are of the mean.", "Branches are counted from the lowest at each wavevector.", "The phonons' mesh has 2,527 wavevectors, and a listed mode's share of the heat is that of all its equivalent wavevectors together. The modes nearest Γ also stand for the longer waves that the mesh misses, so their shares, and those of the lowest frequencies, depend on the mesh.", "Tunnelling between branches is in the conductivity, and is left out of the shares of the heat and of the medians.", "The grains' walls are taken to scatter every phonon. The values by axis within one grain include tunnelling.", "Wavevectors q are in the reciprocal axes of the conventional cell.", "The values leave out spin–orbit coupling."], "caution": "Some of these results are doubtful; see the notes after them.", "structure": {"cell": {"a": 4.471, "c": 10.877}, "sites": [["La", "2d", "1/3", "2/3", 0.1544], ["Ge", "1a", 0, 0, 0], ["I", "2d", "1/3", "2/3", 0.6564]], "relaxed_in": "r²SCAN+rVV10", "starting_structure": "a measured one from the Crystallography Open Database"}, "values": {"conductivity_W_per_m_K": 3.4, "conductivity_by_axis_W_per_m_K": {"a": 4.7, "b": 4.7, "c": 0.76}, "isotopically_pure_conductivity_W_per_m_K": 3.4, "conductivity_in_100_nm_grains_W_per_m_K": 2.3, "conductivity_by_axis_within_one_100_nm_grain_W_per_m_K": {"a": 3.2, "b": 3.2, "c": 0.43}, "frequency_below_which_heat_is_carried_in_100_nm_grains_cm-1": {"50%": 47, "90%": 124}, "percent_of_heat_by_the_lowest_three_branches_in_100_nm_grains": 67, "lattice_thermal_diffusivity_mm2_per_s": 3.1, "isochoric_heat_capacity_MJ_per_m3_K": 1.08, "heat_carriers": {"median_free_path_nm": 34, "median_speed_km_per_s": 1.6, "median_lifetime_ps": 18, "percent_of_heat_capacity_that_carries_half_the_heat": 3.2}, "heat_carriers_along_the_best_direction": {"median_speed_km_per_s": 1.3, "median_lifetime_ps": 18, "percent_of_heat_capacity_that_carries_half_the_heat": 2.2}, "heat_carriers_along_the_worst_direction": {"median_speed_km_per_s": 0.96, "median_lifetime_ps": 66, "percent_of_heat_capacity_that_carries_half_the_heat": 0.18}, "frequency_below_which_heat_is_carried_cm-1": {"50%": 38, "90%": 112}, "percent_of_heat_by_frequency_cm-1": {"0 to 20": 25, "20 to 40": 29, "40 to 60": 21, "60 to 80": 9, "80 to 100": 3, "100 to 120": 5, "120 to 140": 3, "over 140": 5}, "percent_of_heat_by_branch": {"1": 24, "2": 25, "3": 26, "4": 3, "5": 2, "6": 3, "7 to 15": 16}, "modes_that_carry_the_most_heat": [{"branch": 3, "at": "q = (1/19, 0, 0)", "equivalent_wavevectors": 6, "frequency_cm-1": 15, "speed_km_per_s": 3.3, "lifetime_ps": 120, "percent_of_heat": 3.8}, {"branch": 2, "at": "q = (1/19, 0, 0)", "equivalent_wavevectors": 6, "frequency_cm-1": 9, "speed_km_per_s": 1.9, "lifetime_ps": 220, "percent_of_heat": 2.4}, {"branch": 3, "at": "q = (1/19, 0, 1/7)", "equivalent_wavevectors": 6, "frequency_cm-1": 16, "speed_km_per_s": 2.9, "lifetime_ps": 97, "percent_of_heat": 2.1}, {"branch": 3, "at": "q = (0, 1/19, 1/7)", "equivalent_wavevectors": 6, "frequency_cm-1": 17, "speed_km_per_s": 2.9, "lifetime_ps": 66, "percent_of_heat": 1.5}, {"branch": 1, "at": "q = (0, 1/19, 1/7)", "equivalent_wavevectors": 6, "frequency_cm-1": 10, "speed_km_per_s": 1.7, "lifetime_ps": 180, "percent_of_heat": 1.4}, {"branch": 3, "at": "q = (1/19, 1/19, 1/7)", "equivalent_wavevectors": 12, "frequency_cm-1": 26, "speed_km_per_s": 2.9, "lifetime_ps": 36, "percent_of_heat": 1.3}, {"branch": 2, "at": "q = (0, 1/19, 1/7)", "equivalent_wavevectors": 6, "frequency_cm-1": 10, "speed_km_per_s": 1.6, "lifetime_ps": 170, "percent_of_heat": 1.2}, {"branch": 3, "at": "q = (1/19, 1/19, 0)", "equivalent_wavevectors": 6, "frequency_cm-1": 26, "speed_km_per_s": 3.1, "lifetime_ps": 43, "percent_of_heat": 0.9}], "heat_capacity_weighted_anharmonic_linewidth_percent_of_frequency": 1.2, "cubic_forces_at_classical_thermal_displacements_percent_of_harmonic": 22, "four_phonon_percent_of_heat_carrying_phonons_scattering": 10, "tunnelling_percent_of_conductivity": 2}, "ground_state": {"method": "r²SCAN+rVV10", "program": "dft", "energy_above_hull_meV_per_atom": 0, "magnetic_order": "none"}, "notes_on_the_results": {"notes": ["The conductivity would be 14% higher without four-phonon scattering, and 5% lower in the relaxation-time approximation.", "Our own correction for the longest sound waves, which phono3py's mesh samples poorly, gives 6% of the conductivity.", "By the fitted force constants, the lowest optical mode at Γ is 53 cm⁻¹, moving the atoms mostly perpendicular to c, with 81% of its kinetic energy on I and 19% on La; and the lowest mode of the waves that double the cell, at A, is 12 cm⁻¹, moving the atoms mostly perpendicular to c, with 49% of its kinetic energy on La, 39% on I and 12% on Ge. Under 40 cm⁻¹ the fit can be off by tens of cm⁻¹, and can hide a weak instability. A mode can be low because its atoms are heavy, so these shares needn't show which atom is held most loosely.", "A separate calculation of its harmonic spectrum, by frozen waves, found no imaginary mode at its own wavevectors.", "The remaining notes are on the crystal's structure and ground state.", "At its size, the gap in r²SCAN+rVV10 is typically 20 to 40% too narrow, by our tests, and can be under half the real one."]}, "run_times": {"this_property": ["Drawing of randomly displaced supercells: 1 s on 4 vCPUs (AMD EPYC).", "r²SCAN+rVV10 single point, 82 runs: from 9 s (25 atoms, 8 k-points) to 23 s (30 atoms, 12 k-points) on 16 vCPUs (AMD EPYC), summing to 18 min.", "r²SCAN+rVV10 single point, 36 runs (20 atoms): from 18 s (2×2×2 k-mesh) to 38 s (12 k-points) on 4 vCPUs (AMD EPYC), summing to 16 min.", "r²SCAN DFPT permittivity and Born charges with their ground state (5 atoms, 243 k-points, further k-points of its own for the field's response): 35 s on 16 vCPUs (AMD EPYC).", "phono3py and FourPhonon, phonon Boltzmann transport with three-phonon scattering and randomly sampled four-phonon processes, after a fit of force constants to given forces (5 atoms, 2,527 three-phonon q-points): 3.2 min on 16 vCPUs (Intel Xeon).", "Together these used 6.9 vCPU-hours."]}}